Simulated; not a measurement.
{"series": "Ions by the loss of X from Cu(hfac)X, in the gas", "what_changes": "the ligand X", "about": "These values are gathered from the members' own records, and the series may have further members that aren't given here. A pair of members is compared in the methods that have both. The methods disagree on it if two put it in opposite orders, each by more than any stated margin, and it's otherwise too close to tell if one is within that margin. Signs are counted likewise. A percentage is null where the mean size is within the margin. Agreement between methods doesn't show that they're right.", "quantities": [{"quantity": "the threshold at 0 K of dissociative attachment, with the electron on what is lost, in eV", "methods_and_checks": ["A threshold is the least energy that an electron has to bring for the parts at rest, with no barrier or resonance calculated, and a negative one means that the step gives out energy. Single points in PySCF, in a triple-zeta basis with diffuse functions (quadruple zeta for CCSD(T)), on ωB97X-D3(BJ) structures, with a shared spin–orbit shift and, unless the value is vertical, zero-point energy. A member may never have been made. Each ion has the lowest form that any start reached. Other isomers weren't searched for, and may lie lower. Thresholds of attachment aren't checked against measurements."], "members": [{"member": "e⁻ + CuH(hfac) → Cu(hfac) + H⁻ (X = H)", "ωB97M-V": 0.96, "PBE0-D3(BJ)": 1.2, "r²SCAN-D4": 1.43, "B2GP-PLYP-D3(BJ)": 0.53}, {"member": "e⁻ + CuF(hfac) → Cu(hfac) + F⁻ (X = F)", "ωB97M-V": 0.3, "PBE0-D3(BJ)": 0.5, "r²SCAN-D4": 0.78, "B2GP-PLYP-D3(BJ)": -0.26}, {"member": "e⁻ + Cu(hfac)2 → Cu(hfac) + hfac⁻ (X = hfac, hexafluoroacetylacetonato)", "ωB97M-V": -0.85, "PBE0-D3(BJ)": -0.66, "r²SCAN-D4": -0.37, "B2GP-PLYP-D3(BJ)": -1.33}], "agreement": {"margin": 0.05, "all methods": {"on_each_member's_sign": {"agree": 2, "disagree": 1}, "on_each_pair's_order": {"agree": 3, "disagree": 0}}, "PBE0-D3(BJ) against ωB97M-V": {"on_each_member's_sign": {"agree": 3, "disagree": 0}, "on_each_pair's_order": {"agree": 3, "disagree": 0}, "mean_difference": 0.21, "mean_absolute_difference_as_percent_of_the_mean_size": 29.9, "mean_absolute_difference_in_changes_between_members_as_percent_of_their_mean_size": 2.8}, "r²SCAN-D4 against ωB97M-V": {"on_each_member's_sign": {"agree": 3, "disagree": 0}, "on_each_pair's_order": {"agree": 3, "disagree": 0}, "mean_difference": 0.477, "mean_absolute_difference_as_percent_of_the_mean_size": 67.8, "mean_absolute_difference_in_changes_between_members_as_percent_of_their_mean_size": 0.6}, "B2GP-PLYP-D3(BJ) against ωB97M-V": {"on_each_member's_sign": {"agree": 2, "disagree": 1}, "on_each_pair's_order": {"agree": 3, "disagree": 0}, "mean_difference": -0.49, "mean_absolute_difference_as_percent_of_the_mean_size": 69.7, "mean_absolute_difference_in_changes_between_members_as_percent_of_their_mean_size": 7.2}}}, {"quantity": "the threshold at 0 K of dissociative ionisation, in eV", "methods_and_checks": ["A threshold is the least energy that an electron has to bring for the parts at rest, with no barrier or resonance calculated, and a negative one means that the step gives out energy. Single points in PySCF, in a triple-zeta basis with diffuse functions (quadruple zeta for CCSD(T)), on ωB97X-D3(BJ) structures, with a shared spin–orbit shift and, unless the value is vertical, zero-point energy. A member may never have been made. Each ion has the lowest form that any start reached. Other isomers weren't searched for, and may lie lower. The check that follows covers only the members that are marked as within it. On 16 measured thresholds of dissociative ionisation (of halomethanes, three hydrides and three carbonyls), ωB97M-V is off by a mean of 0.25 eV (2.1%), which passes the limit of 3% that was set beforehand, as do its trends."], "members": [{"member": "e⁻ + CuH(hfac) → Cu(hfac)⁺ + H + 2 e⁻ (X = H)", "ωB97M-V": 10.63, "PBE0-D3(BJ)": 10.43, "r²SCAN-D4": 10.49, "B2GP-PLYP-D3(BJ)": 10.64}, {"member": "e⁻ + CuF(hfac) → Cu(hfac)⁺ + F + 2 e⁻ (X = F)", "ωB97M-V": 12.54, "PBE0-D3(BJ)": 12.37, "r²SCAN-D4": 12.45, "B2GP-PLYP-D3(BJ)": 12.69}, {"member": "e⁻ + Cu(hfac)2 → Cu(hfac)⁺ + hfac + 2 e⁻ (X = hfac, hexafluoroacetylacetonato)", "ωB97M-V": 12.06, "PBE0-D3(BJ)": 11.97, "r²SCAN-D4": 12.02, "B2GP-PLYP-D3(BJ)": 12.44}], "agreement": {"margin": 0.05, "all methods": {"on_each_member's_sign": {"agree": 3, "disagree": 0}, "on_each_pair's_order": {"agree": 3, "disagree": 0}}, "PBE0-D3(BJ) against ωB97M-V": {"on_each_member's_sign": {"agree": 3, "disagree": 0}, "on_each_pair's_order": {"agree": 3, "disagree": 0}, "mean_difference": -0.153, "mean_absolute_difference_as_percent_of_the_mean_size": 1.3, "mean_absolute_difference_in_changes_between_members_as_percent_of_their_mean_size": 5.8}, "r²SCAN-D4 against ωB97M-V": {"on_each_member's_sign": {"agree": 3, "disagree": 0}, "on_each_pair's_order": {"agree": 3, "disagree": 0}, "mean_difference": -0.09, "mean_absolute_difference_as_percent_of_the_mean_size": 0.8, "mean_absolute_difference_in_changes_between_members_as_percent_of_their_mean_size": 5.2}, "B2GP-PLYP-D3(BJ) against ωB97M-V": {"on_each_member's_sign": {"agree": 3, "disagree": 0}, "on_each_pair's_order": {"agree": 3, "disagree": 0}, "mean_difference": 0.18, "mean_absolute_difference_as_percent_of_the_mean_size": 1.5, "mean_absolute_difference_in_changes_between_members_as_percent_of_their_mean_size": 19.4}}}, {"quantity": "the threshold at 0 K of dissociative attachment, with the electron on what remains, in eV", "methods_and_checks": ["A threshold is the least energy that an electron has to bring for the parts at rest, with no barrier or resonance calculated, and a negative one means that the step gives out energy. Single points in PySCF, in a triple-zeta basis with diffuse functions (quadruple zeta for CCSD(T)), on ωB97X-D3(BJ) structures, with a shared spin–orbit shift and, unless the value is vertical, zero-point energy. A member may never have been made. Each ion has the lowest form that any start reached. Other isomers weren't searched for, and may lie lower. Thresholds of attachment aren't checked against measurements."], "members": [{"member": "e⁻ + CuH(hfac) → Cu(hfac)⁻ + H (X = H)", "note": "The double hybrid lies 0.64 eV outside the other functionals' range for this value. Either side may be wrong, as where one determinant describes a species badly.", "ωB97M-V": 0.22, "PBE0-D3(BJ)": 0.23, "r²SCAN-D4": 0.38, "B2GP-PLYP-D3(BJ)": -0.42}, {"member": "e⁻ + CuF(hfac) → Cu(hfac)⁻ + F (X = F)", "ωB97M-V": 2.14, "PBE0-D3(BJ)": 2.17, "r²SCAN-D4": 2.35, "B2GP-PLYP-D3(BJ)": 1.63}, {"member": "e⁻ + Cu(hfac)2 → Cu(hfac)⁻ + hfac (X = hfac, hexafluoroacetylacetonato)", "ωB97M-V": 1.65, "PBE0-D3(BJ)": 1.77, "r²SCAN-D4": 1.92, "B2GP-PLYP-D3(BJ)": 1.38}], "agreement": {"margin": 0.05, "all methods": {"on_each_member's_sign": {"agree": 2, "disagree": 1}, "on_each_pair's_order": {"agree": 3, "disagree": 0}}, "PBE0-D3(BJ) against ωB97M-V": {"on_each_member's_sign": {"agree": 3, "disagree": 0}, "on_each_pair's_order": {"agree": 3, "disagree": 0}, "mean_difference": 0.0533, "mean_absolute_difference_as_percent_of_the_mean_size": 4.0, "mean_absolute_difference_in_changes_between_members_as_percent_of_their_mean_size": 5.7}, "r²SCAN-D4 against ωB97M-V": {"on_each_member's_sign": {"agree": 3, "disagree": 0}, "on_each_pair's_order": {"agree": 3, "disagree": 0}, "mean_difference": 0.213, "mean_absolute_difference_as_percent_of_the_mean_size": 16.0, "mean_absolute_difference_in_changes_between_members_as_percent_of_their_mean_size": 5.7}, "B2GP-PLYP-D3(BJ) against ωB97M-V": {"on_each_member's_sign": {"agree": 2, "disagree": 1}, "on_each_pair's_order": {"agree": 3, "disagree": 0}, "mean_difference": -0.473, "mean_absolute_difference_as_percent_of_the_mean_size": 35.4, "mean_absolute_difference_in_changes_between_members_as_percent_of_their_mean_size": 19.3}}}]}